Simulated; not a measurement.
{"formula": "C8H16CuN8Ni", "space_group": "P-1", "property": "effective masses", "method": {"name": "r²SCAN+rVV10 without spin–orbit coupling or phonons, as the bare bands' conductivity masses, averaged over each edge's carriers at 300 K", "program": "The DFT code and BoltzTraP2 26.3.1", "known_error": "We have no test on magnets or on bands as narrow as its electrons' and holes', whose masses depend strongly on the functional, and whose real carriers often hop as small polarons."}, "notes": ["A carrier's mass is the harmonic mean over directions.", "The distance to the next band is the least at one k-point, among the states within 0.1 eV of the edge.", "A density-of-states mass is that of one band with both spins which would hold as many carriers.", "The moments are held in their order, which a real crystal may have lost at 300 K. Another order, even of nearly the same energy, can halve or double a heavy mass.", "Values are capped at 50 mₑ. A heavier mass is only rough, and the interpolation's noise can make it far too light.", "Coordinates of k are in the reciprocal axes of the conventional cell.", "The remaining notes are on the crystal's structure and ground state.", "Without a U, the gap in r²SCAN+rVV10 of a compound with moments on an open d shell can be several times too narrow.", "r²SCAN+rVV10 can choose the wrong magnetic order, or give one to a crystal that really has none."], "caution": "Some of these results are doubtful; see the notes after them.", "values": {"electron_mass_mₑ": 34, "electron_masses_by_direction_mₑ": {"at 13° from b": 18, "at 22° from the normal to the ab plane": 40, "at 16° from the normal to the bc plane": "over 50"}, "electron_density_of_states_mass_mₑ": 9.4, "effective_density_of_conduction_states_at_300_K_per_cm3": 7.2e+20, "conduction_bottom_at": "zone-boundary point k = (0, 0, 0.5)", "distance_to_the_next_conduction_band_of_its_spin_eV": 0.67, "distance_to_the_conduction_bottom_of_the_other_spin_eV": 0.72, "hole_mass_mₑ": 29, "hole_masses_by_direction_mₑ": {"at 10° from [11−1]": 14, "at 14° from [1−1−1]": 34, "at 26° from [101]": "over 50"}, "hole_density_of_states_mass_mₑ": 12, "effective_density_of_valence_states_at_300_K_per_cm3": 1e+21, "valence_top_at": "zone-boundary point k = (0.5, −0.5, 0)", "distance_to_the_next_valence_band_of_its_spin_eV": 0.77, "distance_to_the_valence_top_of_the_other_spin_eV": 0.42}, "structure": {"cell": {"a": 6.367, "b": 6.923, "c": 7.831, "alpha": 105.86, "beta": 91.54, "gamma": 107.15}, "sites": [["Cu", "1a", 0, 0, 0], ["Ni", "1h", 0.5, 0.5, 0.5], ["C", "2i", 0.2265, 0.0621, 0.7009], ["C", "2i", 0.2971, 0.2752, 0.8415], ["C", "2i", 0.2824, 0.5773, 0.4033], ["C", "2i", 0.4032, 0.247, 0.3226], ["N", "2i", 0.1132, 0.2819, 0.951], ["N", "2i", 0.1621, 0.898, 0.7937], ["N", "2i", 0.1444, 0.6174, 0.3324], ["N", "2i", 0.3412, 0.0918, 0.2037], ["H", "2i", 0.0103, 0.6997, 0.1232], ["H", "2i", 0.0805, 0.0489, 0.617], ["H", "2i", 0.0751, 0.7555, 0.7061], ["H", "2i", 0.1594, 0.4041, 0.0662], ["H", "2i", 0.3025, 0.8807, 0.844], ["H", "2i", 0.3365, 0.4028, 0.7784], ["H", "2i", 0.357, 0.042, 0.6169], ["H", "2i", 0.4436, 0.2923, 0.9275]], "relaxed_in": "r²SCAN+rVV10", "starting_structure": "a measured one from the Crystallography Open Database"}, "ground_state": {"method": "r²SCAN+rVV10", "program": "dft", "energy_above_hull_meV_per_atom": 163, "magnetic_order": "ferromagnetic", "kind_of_order_is_decided_in_this_method": false}, "notes_on_the_results": {"notes": ["Electrons, whose edge lies at the zone-boundary point k = (0, 0, 0.5): 17.6 mₑ at 13° from b, 40.3 at 22° from the normal to the ab plane and 150 at 16° from the normal to the bc plane, with a harmonic mean of 34.0. Their density-of-states mass, that of one band with both spins which would hold as many carriers as all their valleys do, is 9.40 mₑ. At the edge's own wavevector, the next band of its spin lies 0.99 eV higher. Among the states within 0.1 eV of the edge, that vertical distance falls to about 0.67 eV. The other spin's edge lies about 0.72 eV higher.", "Holes, whose edge lies at the zone-boundary point k = (0.5, −0.5, 0): 14.2 mₑ at 10° from [11−1], 33.9 at 14° from [1−1−1] and 370 at 26° from [101], with a harmonic mean of 29.2. Their density-of-states mass, that of one band with both spins which would hold as many carriers as all their valleys do, is 11.7 mₑ. At the edge's own wavevector, the next band of its spin lies 0.80 eV lower. Among the states within 0.1 eV of the edge, that vertical distance falls to about 0.77 eV. The other spin's edge lies about 0.42 eV lower.", "The gap of these bands, 1.79 eV, is well under HSE06's, 3.98, but HSE06 can overstate the gaps of such compounds, so either may be the nearer.", "The remaining notes are on the crystal's structure and ground state.", "Its volume ends 8% smaller than in the measured structure from which it began. The calculation leaves out thermal and zero-point expansion.", "The magnetic order is undecided, since the lowest states are too close to rank with confidence.", "The gap depends on the order: in r²SCAN+rVV10 and on the same k-points, another state, with opposed spins and no net moment, has a gap that is 0.06 eV wider."]}, "run_times": {"this_property": ["r²SCAN+rVV10 single point with band energies, 4 runs (34 atoms, 144 k-points, spin-polarised): from 38 s (bands at 92 k-points) to 58 s (bands at 320 k-points) on 16 vCPUs (AMD EPYC), summing to 3.2 min.", "BoltzTraP2, band interpolation and Boltzmann transport (34 atoms, 3 bands, 145 irreducible k-points): 4 s on 4 vCPUs (Intel Xeon).", "Together these used 52 vCPU-minutes."]}}